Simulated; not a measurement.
{"formula": "SrRh2Sn4", "space_group": "Pnma", "property": "electric field gradients and quadrupole couplings", "method": {"name": "r²SCAN", "program": "dft", "known_error": "In our tests on 74 crystals, 83 quadrupole couplings of various elements lay typically 10% from the measured ones, and within 25% four times in five, though small ones can be far off."}, "notes": ["The gradients are for atoms at rest. Vzz is the tensor's principal value of largest size. A coupling is the size of eQVzz/h, for the isotope's tabulated quadrupole moment Q (Stone, IAEA, INDC(NDS)-0833, 2021). A site's number counts its element's sites in the structure's order.", "Spin–orbit coupling is left out, which can move the gradients at and beside Sn. In our tests it moved some heavy elements' by next to nothing, and Bi's in Bi₂Se₃ by over half."], "caution": "Some of these results are doubtful; see the notes after them.", "values": {"sites": {"Sr": {"Vzz_1e21_V_per_m2": 3.25, "asymmetry": 0.51, "Vzz_axis": "at 61° to its shortest bond (to Sn)", "isotope": "87Sr", "quadrupole_coupling_size_MHz": 24.0, "highest_NQR_line_MHz": 3.91}, "Rh1": {"Vzz_1e21_V_per_m2": null}, "Rh2": {"Vzz_1e21_V_per_m2": -0.85, "asymmetry": 0.88}, "Sn1": {"Vzz_1e21_V_per_m2": -8.57, "asymmetry": 0.09}, "Sn2": {"Vzz_1e21_V_per_m2": 13.5, "asymmetry": 0.04}, "Sn3": {"Vzz_1e21_V_per_m2": 6.72, "asymmetry": 0.46}, "Sn4": {"Vzz_1e21_V_per_m2": 13.4, "asymmetry": 0.09}}}, "structure": {"cell": {"a": 18.706, "b": 4.509, "c": 7.245}, "sites": [["Sr", "4c", 0.1424, 0.25, 0.0032], ["Rh", "4c", 0.2131, 0.25, 0.5157], ["Rh", "4c", 0.4646, 0.25, 0.7563], ["Sn", "4c", 0.0678, 0.25, 0.4804], ["Sn", "4c", 0.3048, 0.25, 0.2215], ["Sn", "4c", 0.3178, 0.25, 0.8072], ["Sn", "4c", 0.469, 0.25, 0.3672]], "relaxed_in": "r²SCAN", "starting_structure": "a calculated one from the Alexandria database"}, "ground_state": {"method": "r²SCAN", "program": "dft", "energy_above_hull_meV_per_atom": 25, "magnetic_order": "none"}, "notes_on_the_results": {"notes": ["In 10²¹ V/m², Vzz comes out as +1.53 (asymmetry 0.64) at Rh1. That isn't given as a value, since it changes much with the k-points.", "At Rh2, Sn1, Sn2, Sn3 and Sn4, a coarser mesh of k-points may change the gradient by up to a quarter, or by 0.04 × 10²¹ V/m² where it is small.", "Where the asymmetry is near 1, Vzz's sign and axis say little."]}, "run_times": {"this_property": ["r²SCAN single point with electric field gradients, 2 runs (28 atoms): 31 s (100 k-points) and 33 s (160 k-points) on 16 vCPUs (Intel Xeon)."]}}